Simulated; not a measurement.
{"formula": "ScIr3", "space_group": "Pm-3m", "property": "surface energy and work function", "of": {"face": "(1 0 0)", "terminations": ["ScIr, with 2 Ir at 1.96 Å beneath it as cut", "2 Ir, with ScIr at 1.96 Å beneath it as cut"]}, "method": {"name": "r²SCAN on a slab", "program": "dft", "known_error": "In our r²SCAN tests, work functions were 0.2 eV too low on average and up to 0.7 (37 faces of 16 crystals), and five elements' mean surface energies within 21% of measurement; compounds' are untested."}, "notes": ["The surface stress is rough: in our test on one face of a metal, it went from 0.8 to 1.9 N/m with the mesh and the thickness.", "The cut breaks 26.1 Ir–Ir (2.77 Å) and 26.1 Sc–Ir (2.77 Å) bonds per nm², for the two new faces together.", "The slab's two sides differ, so its energy and stress are their means, and any pair of numbers is in the order of the terminations.", "The slab is bare and stoichiometric. A learned potential (PET-OMat) chose its cut and starting positions, from which r²SCAN relaxed it, with its middle held. A reconstruction may have been missed, and no other thickness was tried.", "The values leave out spin–orbit coupling."], "values": {"mean_surface_energy_J_per_m2": 2.8, "work_function_eV": [4.45, 5.16], "mean_tensile_surface_stress_averaged_over_directions_N_per_m": 3.1, "outer_atoms_move_out_from_slab_middle_A": [{"Sc": 0.05, "Ir": -0.13}, {"Ir": -0.08}]}, "structure": {"cell": {"a": 3.918}, "sites": [["Sc", "1a", 0, 0, 0], ["Ir", "3c", 0, 0.5, 0.5]], "relaxed_in": "r²SCAN", "starting_structure": "a calculated one from the Materials Project", "slab": {"atoms": 16, "thickness_A": 15.7, "surface_cell": {"a": 3.92, "b": 3.92, "gamma": 90.0}}}, "ground_state": {"method": "r²SCAN", "program": "dft", "energy_above_hull_meV_per_atom": 6, "magnetic_order": "none"}, "notes_on_the_results": {"notes": ["Another cut of this face gives 2.65 J/m²."]}, "run_times": {"this_property": ["The learned potential PET-OMat, first guess at the structure, which DFT may not use (4 atoms): 7 s on 4 vCPUs (Intel Xeon).", "The learned potential PET-OMat, screening and relaxations of candidate slabs, 3 runs (at most 112 atoms): from 28 s (1 face) to 2.0 min (8 faces) on 16 vCPUs (AMD EPYC), summing to 3.0 min.", "r²SCAN relaxation in a fixed cell (28 atoms, 49 k-points, cell with vacuum, 4 steps): 53 s on 4 vCPUs (Intel Xeon Platinum 8375C).", "r²SCAN relaxation in a fixed cell, 4 runs (cell with vacuum, 5 steps): from 19 s (16 atoms, 100 k-points) to 64 s (48 atoms, 35 k-points) on 16 vCPUs (AMD EPYC), summing to 2.9 min.", "r²SCAN single point, 7 runs: from 17 s (4 atoms, 3,332 k-points) to 54 s (8 atoms, 1,680 k-points) on 4 vCPUs, summing to 4.1 min.", "r²SCAN single point, 3 runs (cell with vacuum): from 47 s (24 atoms, 140 k-points) to 78 s (48 atoms, 70 k-points) on 16 vCPUs (AMD EPYC), summing to 2.9 min.", "Together these used 2.7 vCPU-hours.", "These runs were for 5 cuts of its faces together."]}}